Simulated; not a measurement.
{"formula": "Co7(HPO4)4(PO4)2", "space_group": "P-1", "property": "refractive index and optical absorption", "method": {"name": "r²SCAN+U by independent particles, moved to HSE06's gap, without excitons, local fields, phonons or spin–orbit coupling", "program": "dft", "known_error": "We have no test on magnets, and in our tests on 54 other crystals with direct gaps over 1.2 eV, it missed the refractive index measured below the gap by 3% on average."}, "notes": ["In a magnet one shift for all transitions is crude, and those within an ion's own shell, which colour many such crystals, are missing.", "The onsets share the error of HSE06's gap. In our tests on 44 magnetic insulators of 3d metals, HSE06 missed the measured gap, mostly an edge of absorption, by 0.7 eV on average, and was usually too wide.", "The remaining notes are on the crystal's structure and ground state.", "In our tests on oxides, the gap in r²SCAN with a U missed measured ones by 0.5 eV on average, and was about as often too wide as too narrow.", "r²SCAN+U can choose the wrong magnetic order, or give one to a crystal that really has none."], "values": {"refractive_index_at_long_wavelengths": 1.71, "electronic_permittivity": 2.92, "refractive_index_at_589_nm": 1.73, "refractive_index_at_589_nm_by_polarisation": {"at 33° from a": 1.71, "at 35° from c": 1.73, "at 33° from b": 1.75}, "birefringence_at_long_wavelengths": 0.037, "birefringence_at_589_nm": 0.039, "abbe_number": 58, "onset_of_direct_absorption_at_1_per_μm_eV": 4.83, "onset_above_band_gap_eV": 0.33, "onset_of_direct_absorption_at_10_per_μm_eV": 6.37, "direct_absorption_at_589_nm_per_μm": 0, "efficiency_of_an_ideal_solar_cell_0.5_μm_thick_by_direct_absorption_percent": 0.0}, "structure": {"cell": {"a": 6.472, "b": 7.876, "c": 9.513, "alpha": 104.54, "beta": 109.31, "gamma": 101.13}, "sites": [["Co", "1a", 0, 0, 0], ["Co", "2i", 0.0522, 0.7128, 0.5136], ["Co", "2i", 0.2881, 0.8135, 0.2862], ["Co", "2i", 0.3867, 0.4594, 0.1098], ["H", "2i", 0.1789, 0.8742, 0.8089], ["H", "2i", 0.371, 0.4201, 0.5619], ["P", "2i", 0.0843, 0.5799, 0.827], ["P", "2i", 0.2262, 0.1445, 0.7794], ["P", "2i", 0.4115, 0.2316, 0.3722], ["O", "2i", 0.0158, 0.1701, 0.6635], ["O", "2i", 0.0522, 0.5435, 0.653], ["O", "2i", 0.1075, 0.7835, 0.9038], ["O", "2i", 0.1264, 0.543, 0.1658], ["O", "2i", 0.207, 0.9323, 0.727], ["O", "2i", 0.2249, 0.1868, 0.9466], ["O", "2i", 0.2585, 0.0509, 0.2388], ["O", "2i", 0.274, 0.2961, 0.4768], ["O", "2i", 0.3025, 0.5355, 0.9119], ["O", "2i", 0.3794, 0.7966, 0.5109], ["O", "2i", 0.4492, 0.2435, 0.7732], ["O", "2i", 0.4795, 0.3855, 0.3121]], "relaxed_in": "r²SCAN+U (U = 2.3 eV on Co)", "starting_structure": "a measured one from the Crystallography Open Database"}, "ground_state": {"method": "r²SCAN+U", "program": "dft", "energy_above_hull_meV_per_atom": 0, "magnetic_order": "antiferromagnetic"}, "notes_on_the_results": {"notes": ["Every transition is moved up by 1.15 eV, which makes the least direct gap 4.51 eV, as in HSE06. That is also its band gap.", "The transition across r²SCAN+U's least direct gap is forbidden or nearly so: its Kane energy 2|p|²/m is under 0.01 eV. No transition at that point up to 3.0 eV higher has a mean Kane energy of 1 eV.", "Direct absorption that is under 1 per μm, but can still matter in a thick piece, begins at the least direct gap of 4.51 eV.", "Some polarisation reaches 1 per μm at 4.80 eV, and at 5.01 eV all of them do, a spread of 0.21 eV. The first polarisation lies at 62° from c and the last at 15° from a, 77° apart."]}, "run_times": {"this_property": ["HSE06 single point with band energies (82 atoms, 8 k-points, bands at 1 k-point, spin-polarised): 2.9 min on 32 vCPUs (AMD EPYC).", "r²SCAN+U single point with independent-particle optics (82 atoms, 48 k-points, 568 bands, k·p interpolation between the k-points, spin-polarised): 9.2 min on 16 vCPUs (AMD EPYC).", "r²SCAN+U single point with independent-particle optics (82 atoms, 48 k-points, 1 k-point for the optics, 186 empty bands, spin-polarised): 24 min on 16 vCPUs (AMD EPYC).", "Together these used 10 vCPU-hours."]}}